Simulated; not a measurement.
{"material": "amorphous Al₀.₇Hf₀.₃O₁.₂N₀.₃ on monolayer MoS₂", "family": "amorphous insulators on monolayer channels", "design": {"channel": "MoS2", "host": "Al", "guest": "Hf", "share": 0.3, "nitrogen": 0.2}, "what": "one periodic stack of amorphous Al₀.₇Hf₀.₃O₁.₂N₀.₃ and monolayer MoS₂, with two interfaces", "formula": "Al37Hf16Mo12H8N17O66S24", "method": "A stack is periodic, with one perfect trigonal prismatic sheet of 12 formula units between the two faces of a film of the insulator. The film was melted and quenched alone by the learned potential PET-MAD, with every mass set to 25 u, and four hydrogens on each face, which extra anions balance (two H₂O in an oxide). Restraints kept it within 21 Å, the anions apart, and each hydrogen on an anion near its face. That potential, with D3's dispersion, laid the sheet on the film and set the stack's height. Then r²SCAN+rVV10 relaxed its atoms for up to about eight steps at Γ, and r²SCAN at one other k-point lined up the sheet and the film's middle by the potentials at their atoms. The insulator's edges are medians over 6 cells of the glass alone, which PET-MAD quenched and r²SCAN relaxed. They are from PBE0 with 1/ε∞ of exact exchange, in one snapshot of PET-MAD's zero-point and 300 K vibrations. The sheet is cut from the 2H crystal, as r²SCAN+rVV10 relaxes that. Its edges are the free sheet's in HSE06, each moved as spin–orbit coupling moves r²SCAN's. The code is our DFT code, but for the crystal, the spin–orbit shifts and the glass's ε∞, which are VASP's.", "check_against_measurements": {"summary": "This method failed its check, against 20 barriers for holes by photoemission on MoS₂ and WS₂ of one or more layers. A change of insulator was 1.31 eV off (root mean square), where 0.5 was allowed and predicting no change gives 1.28. The values were 1.0 eV off, and the worst, one each of TiO₂ and ZnO, 2.5 eV. Three changes of channel on silica were 0.95 eV off, against 0.57. Six conduction edges by internal photoemission were from 0.4 eV too low to 1.4 eV too high. These figures are from before hydrogen was tethered to the anions in the melt. The channel's gap, which the barrier for electrons subtracts, is unchecked, as are the density, the permittivity and the bonds.", "properties": {}}, "caveats": ["The barriers rest on the dipoles of the film's faces, which the potential and the assumed amount of hydrogen set, and the standard errors leave that out. The potential feels no long-range field, and nothing keeps a film unpolarised. So a stack's barriers are for the film's middle, between faces whose own can differ by 2 eV. An insulator that is grown on a sheet may meet it quite differently, and its screening of the sheet's gap isn't included.", "A stack has a gap if r²SCAN gives it over 0.3 eV at its one k-point. The others are averaged in, and the mean is unsound if they are the majority.", "By our own rule, a cell is partly crystallised if its cations' strongest Bragg peak is over half a perfect crystal's. Glassy ones have 0.15 to 0.4 of it, and some lie between.", "The hybrid's gaps of these glasses can miss those of real films by about 2 eV either way. Silica's is 9.9 eV against a measured 8.9 (Afanas'ev and Stesmans, 2000).", "The quick quench leaves defects in some films, such as molecules of water, or silicon with under four anions."], "against_photoemission": "This very pair wasn't compared. In the check's Al₀.₇₁Hf₀.₂₉O₁.₆₅ on multilayer MoS₂, the barrier for holes is 0.25 eV below one group's measured value. Nitrogen moves the valence edge, and this design may miss by another amount.", "this_stack": {"electron_barrier_ev": 2.012, "hole_barrier_ev": 1.267, "r2scan_gap_at_one_k_point_ev": 1.717}, "mean_of_all_stacks": {"electron_barrier_ev": 2.07, "hole_barrier_ev": 1.207, "percent_with_a_gap": 100.0}, "partly_crystallised": false, "strongest_bragg_peak_of_the_cations": 0.219, "closest_pair_across_without_hydrogen": {"atoms": "S–O", "angstrom": 2.8}, "hydrogens_on_no_anion": 0, "oxygens_with_two_or_more_hydrogens": 0, "quench_ps": 14.4, "structure_from_learned_potential": {"lattice_angstrom": [[11.0, 0.0, 0.0], [-5.5, 9.526, 0.0], [0.0, 0.0, 25.43]], "sites_fractional": [["Mo", 0.1429, 0.665, 0.0555], ["S", 0.811, 0.3324, 0.9947], ["S", 0.8105, 0.332, 0.1166], ["Mo", 0.3098, 0.9984, 0.0564], ["S", 0.9766, 0.6664, 0.9952], ["S", 0.9769, 0.6635, 0.1177], ["Mo", 0.1438, 0.1658, 0.0575], ["S", 0.8112, 0.8315, 0.9954], ["S", 0.8089, 0.8309, 0.117], ["Mo", 0.3107, 0.498, 0.056], ["S", 0.9783, 0.1653, 0.9954], ["S", 0.9761, 0.1661, 0.1176], ["Mo", 0.4758, 0.831, 0.0555], ["S", 0.1442, 0.4982, 0.9947], ["S", 0.1443, 0.4994, 0.1169], ["Mo", 0.477, 0.3312, 0.0563], ["S", 0.141, 0.9979, 0.9982], ["S", 0.1439, 0.9986, 0.1187], ["Mo", 0.643, 0.664, 0.0559], ["S", 0.3099, 0.3303, 0.9954], ["S", 0.312, 0.3335, 0.1177], ["Mo", 0.8104, 0.9985, 0.0561], ["S", 0.4769, 0.6641, 0.9946], ["S", 0.477, 0.6652, 0.1169], ["Mo", 0.6433, 0.1651, 0.0556], ["S", 0.3093, 0.8327, 0.9942], ["S", 0.3083, 0.8309, 0.1161], ["Mo", 0.8104, 0.4987, 0.056], ["S", 0.4757, 0.1647, 0.9948], ["S", 0.4778, 0.1653, 0.1174], ["Mo", 0.9762, 0.8305, 0.0575], ["S", 0.6433, 0.4976, 0.9949], ["S", 0.6439, 0.4984, 0.1172], ["Mo", 0.9777, 0.3323, 0.0559], ["S", 0.644, 0.9985, 0.9944], ["S", 0.6426, 0.9984, 0.1167], ["Hf", 0.6039, 0.4114, 0.589], ["N", 0.5369, 0.5546, 0.5975], ["O", 0.7613, 0.8279, 0.7621], ["O", 0.7342, 0.8877, 0.2306], ["O", 0.414, 0.4415, 0.7278], ["O", 0.1342, 0.0168, 0.2563], ["O", 0.8495, 0.0973, 0.7294], ["Hf", 0.5639, 0.9543, 0.5978], ["O", 0.6783, 0.4874, 0.4597], ["O", 0.3203, 0.0437, 0.6867], ["Hf", 0.6308, 0.6201, 0.7749], ["O", 0.4998, 0.2827, 0.6491], ["O", 0.5602, 0.5737, 0.3811], ["Al", 0.915, 0.257, 0.7647], ["O", 0.8044, 0.6475, 0.5496], ["O", 0.6321, 0.815, 0.5553], ["O", 0.7728, 0.1406, 0.5938], ["O", 0.8307, 0.6254, 0.3629], ["O", 0.6, 0.998, 0.5067], ["O", 0.6696, 0.6455, 0.6833], ["O", 0.728, 0.5648, 0.8294], ["Al", 0.8446, 0.312, 0.3477], ["O", 0.7736, 0.1197, 0.3462], ["O", 0.5796, 0.9967, 0.6788], ["Al", 0.4424, 0.9927, 0.7149], ["Al", 0.8695, 0.0635, 0.6179], ["Al", 0.8723, 0.0386, 0.3726], ["O", 0.7708, 0.7675, 0.4479], ["Hf", 0.7368, 0.7538, 0.607], ["Al", 0.6336, 0.1091, 0.8119], ["Al", 0.183, 0.1088, 0.3221], ["O", 0.1324, 0.5691, 0.4671], ["Al", 0.9387, 0.8675, 0.7656], ["Al", 0.0631, 0.989, 0.5588], ["Hf", 0.2977, 0.687, 0.4245], ["O", 0.0798, 0.8423, 0.5361], ["Al", 0.1435, 0.3286, 0.3622], ["Al", 0.1237, 0.4693, 0.7311], ["N", 0.2288, 0.0507, 0.8895], ["O", 0.8063, 0.4138, 0.3037], ["Hf", 0.4132, 0.7424, 0.7899], ["Al", 0.6846, 0.926, 0.723], ["O", 0.1098, 0.8979, 0.3378], ["O", 0.8916, 0.9464, 0.5723], ["N", 0.8606, 0.3966, 0.4166], ["Al", 0.8151, 0.6572, 0.4815], ["Al", 0.3275, 0.7693, 0.2606], ["O", 0.223, 0.5624, 0.7864], ["O", 0.8486, 0.0266, 0.4426], ["O", 0.3111, 0.848, 0.83], ["O", 0.3254, 0.1143, 0.3581], ["Hf", 0.8203, 0.4896, 0.7851], ["N", 0.1254, 0.704, 0.2566], ["O", 0.009, 0.9848, 0.816], ["O", 0.2748, 0.3176, 0.3185], ["Al", 0.1243, 0.9172, 0.6665], ["Al", 0.1534, 0.1205, 0.8434], ["Al", 0.1515, 0.8675, 0.471], ["N", 0.0392, 0.1952, 0.6403], ["O", 0.0269, 0.3768, 0.3274], ["O", 0.3274, 0.8109, 0.724], ["Al", 0.9859, 0.1634, 0.4781], ["N", 0.3888, 0.893, 0.3163], ["O", 0.5983, 0.9436, 0.7862], ["N", 0.537, 0.8671, 0.4093], ["Hf", 0.5771, 0.9228, 0.3344], ["O", 0.7922, 0.5115, 0.6336], ["O", 0.1132, 0.6414, 0.3653], ["O", 0.1624, 0.2856, 0.8648], ["O", 0.9465, 0.4237, 0.7354], ["O", 0.709, 0.336, 0.5339], ["Hf", 0.376, 0.0637, 0.8398], ["N", 0.1109, 0.1618, 0.5264], ["O", 0.7421, 0.9116, 0.6528], ["Al", 0.1312, 0.2792, 0.5832], ["O", 0.2493, 0.4429, 0.5644], ["O", 0.291, 0.5173, 0.38], ["O", 0.4331, 0.0193, 0.5901], ["Hf", 0.4494, 0.2583, 0.7332], ["O", 0.3825, 0.3187, 0.4486], ["Al", 0.7404, 0.7123, 0.3824], ["Al", 0.4929, 0.9921, 0.4525], ["N", 0.294, 0.8786, 0.4291], ["Hf", 0.4141, 0.6243, 0.551], ["O", 0.5498, 0.7464, 0.3002], ["O", 0.93, 0.7784, 0.6415], ["O", 0.7883, 0.8636, 0.3432], ["O", 0.1452, 0.7611, 0.6418], ["Al", 0.6944, 0.3301, 0.4607], ["N", 0.1026, 0.2983, 0.754], ["Hf", 0.4196, 0.5343, 0.3182], ["O", 0.9311, 0.2755, 0.5083], ["Al", 0.953, 0.5913, 0.3983], ["Hf", 0.4488, 0.585, 0.6688], ["O", 0.0458, 0.9863, 0.7121], ["N", 0.5085, 0.1279, 0.7666], ["N", 0.4188, 0.7387, 0.6183], ["O", 0.6194, 0.5645, 0.2835], ["N", 0.9171, 0.6857, 0.7492], ["O", 0.5198, 0.6118, 0.4853], ["O", 0.4062, 0.2509, 0.5573], ["N", 0.547, 0.1728, 0.4354], ["O", 0.1805, 0.0351, 0.6111], ["N", 0.8073, 0.27, 0.817], ["Al", 0.2759, 0.9247, 0.3589], ["N", 0.3222, 0.2213, 0.7997], ["Al", 0.3691, 0.1231, 0.6148], ["Al", 0.7723, 0.5512, 0.2981], ["O", 0.9816, 0.7095, 0.4513], ["O", 0.6523, 0.4308, 0.741], ["Al", 0.1137, 0.5573, 0.3059], ["O", 0.8706, 0.7253, 0.2652], ["N", 0.4668, 0.599, 0.8195], ["O", 0.2381, 0.0598, 0.4676], ["O", 0.0476, 0.1296, 0.3523], ["O", 0.2799, 0.59, 0.2816], ["Hf", 0.9796, 0.6523, 0.5892], ["O", 0.5471, 0.0976, 0.8714], ["Al", 0.3846, 0.1645, 0.4219], ["Hf", 0.6368, 0.8476, 0.4752], ["O", 0.9748, 0.4777, 0.5765], ["O", 0.2343, 0.5472, 0.6782], ["Al", 0.822, 0.6288, 0.6871], ["Al", 0.2781, 0.723, 0.6619], ["Al", 0.7185, 0.7613, 0.2749], ["Hf", 0.2951, 0.4047, 0.7996], ["O", 0.5193, 0.7344, 0.724], ["Al", 0.5217, 0.4923, 0.4431], ["Al", 0.0312, 0.1443, 0.7091], ["O", 0.3955, 0.7437, 0.4948], ["Al", 0.0045, 0.4006, 0.4558], ["Al", 0.2893, 0.2162, 0.5053], ["O", 0.4427, 0.8313, 0.209], ["Al", 0.841, 0.3047, 0.5605], ["O", 0.0713, 0.2955, 0.428], ["Al", 0.0536, 0.8244, 0.2754], ["H", 0.8007, 0.9223, 0.2025], ["H", 0.088, 0.6624, 0.2201], ["H", 0.5355, 0.8457, 0.2115], ["H", 0.1465, 0.0569, 0.2217], ["H", 0.1605, 0.9635, 0.9094], ["H", 0.213, 0.7904, 0.8218], ["H", 0.8383, 0.2726, 0.855], ["H", 0.1876, 0.3082, 0.9014]]}, "structure_after_r2scan": {"lattice_angstrom": [[11.0, 0.0, 0.0], [-5.5, 9.526, 0.0], [0.0, 0.0, 25.43]], "sites_fractional": [["Mo", 0.0902, 0.597, 0.0526], ["S", 0.7575, 0.2636, 0.9911], ["S", 0.7568, 0.2629, 0.1143], ["Mo", 0.2576, 0.9302, 0.0533], ["S", 0.9229, 0.5964, 0.9915], ["S", 0.9235, 0.5955, 0.1147], ["Mo", 0.0905, 0.097, 0.0536], ["S", 0.7569, 0.7616, 0.9912], ["S", 0.7558, 0.7628, 0.1143], ["Mo", 0.2574, 0.4308, 0.0538], ["S", 0.9254, 0.0976, 0.9913], ["S", 0.9228, 0.0962, 0.1143], ["Mo", 0.4241, 0.7638, 0.0525], ["S", 0.091, 0.4302, 0.9916], ["S", 0.0899, 0.4308, 0.1146], ["Mo", 0.4239, 0.2627, 0.0533], ["S", 0.0879, 0.928, 0.9934], ["S", 0.0901, 0.9293, 0.1152], ["Mo", 0.5897, 0.5962, 0.0529], ["S", 0.2572, 0.2641, 0.9925], ["S", 0.2576, 0.2635, 0.115], ["Mo", 0.7579, 0.9297, 0.052], ["S", 0.4232, 0.596, 0.9915], ["S", 0.4245, 0.5987, 0.1147], ["Mo", 0.5909, 0.0968, 0.0525], ["S", 0.2571, 0.7643, 0.9911], ["S", 0.257, 0.7625, 0.1137], ["Mo", 0.7569, 0.4295, 0.0529], ["S", 0.4239, 0.0967, 0.9918], ["S", 0.4248, 0.0962, 0.1148], ["Mo", 0.9222, 0.7616, 0.0537], ["S", 0.5898, 0.4291, 0.9915], ["S", 0.5905, 0.43, 0.1145], ["Mo", 0.9238, 0.2636, 0.0529], ["S", 0.5909, 0.9303, 0.9905], ["S", 0.5928, 0.9308, 0.1126], ["Hf", 0.6145, 0.4281, 0.5884], ["N", 0.5511, 0.5729, 0.5992], ["O", 0.7758, 0.8471, 0.7649], ["O", 0.7471, 0.9079, 0.231], ["O", 0.4348, 0.4633, 0.7311], ["O", 0.1489, 0.0354, 0.2567], ["O", 0.8647, 0.1145, 0.7313], ["Hf", 0.5797, 0.9718, 0.5989], ["O", 0.6922, 0.5044, 0.4598], ["O", 0.3359, 0.0628, 0.688], ["Hf", 0.6436, 0.639, 0.7765], ["O", 0.509, 0.3016, 0.6492], ["O", 0.5719, 0.5923, 0.382], ["Al", 0.9299, 0.2749, 0.7662], ["O", 0.8177, 0.6648, 0.5501], ["O", 0.6462, 0.8321, 0.5566], ["O", 0.788, 0.1572, 0.5946], ["O", 0.843, 0.6433, 0.3629], ["O", 0.612, 0.0135, 0.5065], ["O", 0.682, 0.6645, 0.685], ["O", 0.727, 0.5655, 0.8303], ["Al", 0.8584, 0.3294, 0.3481], ["O", 0.7871, 0.1371, 0.3468], ["O", 0.5948, 0.0141, 0.6803], ["Al", 0.4581, 0.0117, 0.7162], ["Al", 0.8842, 0.0797, 0.6193], ["Al", 0.8844, 0.0547, 0.3732], ["O", 0.7839, 0.7842, 0.4481], ["Hf", 0.7521, 0.7699, 0.6087], ["Al", 0.6478, 0.1277, 0.8134], ["Al", 0.1962, 0.1252, 0.3228], ["O", 0.146, 0.5857, 0.4677], ["Al", 0.9524, 0.8817, 0.7668], ["Al", 0.0767, 0.005, 0.5597], ["Hf", 0.3109, 0.703, 0.4252], ["O", 0.093, 0.8584, 0.5364], ["Al", 0.1567, 0.3444, 0.3628], ["Al", 0.1374, 0.4869, 0.7324], ["N", 0.2559, 0.09, 0.8933], ["O", 0.8274, 0.4364, 0.3034], ["Hf", 0.4259, 0.7617, 0.7914], ["Al", 0.6987, 0.9437, 0.7248], ["O", 0.1223, 0.9144, 0.3378], ["O", 0.9061, 0.9619, 0.5741], ["N", 0.8744, 0.4147, 0.4166], ["Al", 0.8284, 0.6746, 0.4822], ["Al", 0.3357, 0.7826, 0.2613], ["O", 0.2376, 0.5807, 0.7873], ["O", 0.8624, 0.0431, 0.4431], ["O", 0.3216, 0.8689, 0.8307], ["O", 0.3384, 0.1298, 0.3582], ["Hf", 0.8309, 0.5032, 0.7866], ["N", 0.1343, 0.719, 0.2572], ["O", 0.03, 0.994, 0.8185], ["O", 0.2874, 0.3339, 0.3187], ["Al", 0.1367, 0.9319, 0.6678], ["Al", 0.1694, 0.1393, 0.844], ["Al", 0.1648, 0.8834, 0.4714], ["N", 0.0544, 0.2116, 0.6416], ["O", 0.04, 0.3918, 0.3282], ["O", 0.3418, 0.8299, 0.7251], ["Al", 0.9988, 0.1801, 0.4789], ["N", 0.402, 0.9086, 0.3163], ["O", 0.6112, 0.9626, 0.7873], ["N", 0.5508, 0.8819, 0.4092], ["Hf", 0.5907, 0.9395, 0.3347], ["O", 0.7995, 0.5257, 0.6334], ["O", 0.1249, 0.6578, 0.3654], ["O", 0.1736, 0.3022, 0.8649], ["O", 0.96, 0.4404, 0.7369], ["O", 0.7223, 0.3521, 0.5336], ["Hf", 0.3906, 0.0851, 0.8404], ["N", 0.1237, 0.1782, 0.5273], ["O", 0.7564, 0.9285, 0.6543], ["Al", 0.1463, 0.2954, 0.5845], ["O", 0.2637, 0.4592, 0.5658], ["O", 0.3047, 0.5333, 0.3809], ["O", 0.4497, 0.0381, 0.592], ["Hf", 0.4653, 0.2768, 0.733], ["O", 0.3959, 0.3349, 0.4484], ["Al", 0.7521, 0.7292, 0.3828], ["Al", 0.508, 0.0093, 0.452], ["N", 0.3077, 0.8949, 0.4294], ["Hf", 0.4277, 0.6407, 0.5525], ["O", 0.5589, 0.7629, 0.2989], ["O", 0.9414, 0.7894, 0.644], ["O", 0.7968, 0.8797, 0.3434], ["O", 0.1596, 0.7786, 0.6432], ["Al", 0.708, 0.3462, 0.4607], ["N", 0.1175, 0.3162, 0.7549], ["Hf", 0.4311, 0.5512, 0.3187], ["O", 0.9434, 0.2923, 0.5085], ["Al", 0.9653, 0.6091, 0.3983], ["Hf", 0.4634, 0.6031, 0.6707], ["O", 0.0583, 0.0012, 0.7133], ["N", 0.5261, 0.1502, 0.7676], ["N", 0.4334, 0.7559, 0.6197], ["O", 0.6328, 0.5829, 0.2843], ["N", 0.9256, 0.6996, 0.7515], ["O", 0.5353, 0.6271, 0.487], ["O", 0.4178, 0.2662, 0.5572], ["N", 0.5612, 0.1893, 0.4345], ["O", 0.1934, 0.0486, 0.612], ["N", 0.8225, 0.2883, 0.8187], ["Al", 0.2878, 0.9397, 0.3591], ["N", 0.3352, 0.2385, 0.7991], ["Al", 0.3817, 0.1393, 0.6157], ["Al", 0.7873, 0.5706, 0.2979], ["O", 0.9946, 0.7267, 0.4515], ["O", 0.6752, 0.452, 0.7366], ["Al", 0.1211, 0.5713, 0.3063], ["O", 0.8828, 0.7454, 0.2652], ["N", 0.4812, 0.6203, 0.8212], ["O", 0.2508, 0.076, 0.4673], ["O", 0.0602, 0.1447, 0.3529], ["O", 0.2887, 0.6045, 0.2827], ["Hf", 0.9919, 0.6691, 0.5909], ["O", 0.5599, 0.115, 0.8726], ["Al", 0.3985, 0.1811, 0.4218], ["Hf", 0.6488, 0.8616, 0.4767], ["O", 0.9858, 0.4938, 0.5781], ["O", 0.2494, 0.5651, 0.6799], ["Al", 0.825, 0.6324, 0.6899], ["Al", 0.2925, 0.7405, 0.6633], ["Al", 0.7299, 0.7794, 0.2749], ["Hf", 0.3095, 0.4239, 0.8009], ["O", 0.534, 0.7529, 0.726], ["Al", 0.5352, 0.5088, 0.4438], ["Al", 0.0458, 0.1611, 0.7104], ["O", 0.4099, 0.7579, 0.495], ["Al", 0.0179, 0.4175, 0.4562], ["Al", 0.3015, 0.2322, 0.505], ["O", 0.4349, 0.8356, 0.2053], ["Al", 0.8537, 0.3209, 0.5611], ["O", 0.085, 0.3123, 0.4286], ["Al", 0.0659, 0.8422, 0.2754], ["H", 0.8221, 0.9552, 0.2061], ["H", 0.099, 0.6786, 0.2205], ["H", 0.5318, 0.8589, 0.2077], ["H", 0.1614, 0.0786, 0.2227], ["H", 0.1984, 0.0072, 0.9172], ["H", 0.2232, 0.8103, 0.8222], ["H", 0.8509, 0.2894, 0.857], ["H", 0.1988, 0.3199, 0.9017]]}, "definitions": "The barrier for holes is the channel's valence edge less the insulator's, and that for electrons is the insulator's conduction edge less the channel's. By our own rule, the glass's valence edge passes over one filled level for every 20 anions, which in oxides usually puts it 0.2 to 0.7 eV under the highest, and with nitrogen can put it further. Its conduction edge passes over up to as many empty levels that are spread over fewer than ten atoms.", "run_times": ["r²SCAN and HSE06 on the channel in our DFT code, 2 runs (3 to 12 atoms): 8 to 30 s each on 16 vCPUs (AMD EPYC, Intel Xeon).", "melt, quench and vibrations of the glass with PET-MAD, 6 runs (115 atoms): 2,195 to 2,621 s each on 4 vCPUs (AMD EPYC).", "r²SCAN relaxation of the glass in our DFT code, 6 runs (115 atoms): 187 to 512 s each on 16 vCPUs (AMD EPYC, Intel Xeon).", "levels of the glass in our DFT code, once with HSE06 and twice with dielectric-dependent PBE0, 6 runs (115 atoms): 289 to 539 s each on 16 vCPUs (AMD EPYC).", "melt and quench of the film with PET-MAD, 16 runs (144 atoms): 1,880 to 2,794 s each on 4 vCPUs (AMD EPYC).", "relaxation of the sheet on the film with PET-MAD and D3, 16 runs (180 atoms): 492 to 664 s each on 4 vCPUs (AMD EPYC).", "r²SCAN+rVV10 relaxation of the stack in our DFT code, 16 runs (180 atoms): 69 to 248 s each on 16 vCPUs (AMD EPYC, Intel Xeon)."]}